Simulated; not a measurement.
{"formula": "SrCaCrF7", "space_group": "Pnma", "property": "phonon spectrum", "method": {"name": "harmonic phonons by finite displacements in r²SCAN+U", "program": "The DFT code for the forces and phonopy 4.13 for the interpolation, with our own scripts for the force constants and sums", "known_error": "In our tests of r²SCAN on magnetic insulators, mostly with a U, the highest optical frequency at Γ, without any longitudinal shift, was typically 1% from the measured one and at worst 35% (17 crystals), and the entropy, which lacks the spins' part, up to 22% too low (4)."}, "notes": ["The force constants are from frozen waves at 8 distinct wavevectors, on a superlattice that is at least 14 Å across.", "The LO–TO splitting is from Born charges and ε∞ found by perturbation theory with PBEsol+U, on the crystal as relaxed in PBEsol+U, with a U of 2.8 eV on Cr, so the longitudinal modes and the highest frequency are less sure than the rest.", "The optical frequencies at Γ are without the shift of the longitudinal modes.", "The sums over the modes are given whether or not the crystal survives to each temperature, and leave out anharmonicity, thermal expansion and the spins' part.", "An instability between the calculated wavevectors could be missed, as could a weak one to a uniform strain.", "The Debye temperature is that of a Debye spectrum with the same mean frequency, and can lie far from the usual one, which rests on the sound waves.", "The dispersion's lines are in the reciprocal axes of the conventional cell, and run from Γ up to the wave that doubles the primitive cell. A point with * is interpolated, which is least sure for the lowest branches, and can make a real mode imaginary. At ζ = 0 the longitudinal modes have their shift for that direction. Only the lowest and the highest modes are listed, and … stands for the rest.", "Wavevectors q are in the reciprocal axes of the conventional cell.", "The remaining notes are on the crystal's structure and ground state.", "In our tests on five chlorides and bromides, the gap in r²SCAN with a U was up to 1.5 eV too narrow. We have tested no fluoride, whose gap may be several eV too narrow.", "r²SCAN+U can choose the wrong magnetic order, or give one to a crystal that really has none."], "caution": "The crystal's structure or ground state is in some doubt; see the notes after the results.", "values": {"has_imaginary_modes": false, "highest_frequency_cm-1": 631, "optical_frequencies_at_gamma_cm-1": [52, 58, 60, 67, 68, 69, 72, 75, 85, 91, 91, 95, 102, 102, 105, 107, 109, 113, 114, 123, 131, 133, 138, 141, 141, 147, 148, 148, 150, 157, 159, 176, 176, 181, 185, 188, 188, 191, 194, 195, 196, 203, 204, 205, 210, 213, 214, 221, 226, 228, 232, 233, 236, 239, 240, 241, 242, 245, 251, 253, 256, 259, 262, 264, 265, 270, 271, 273, 278, 280, 285, 292, 297, 300, 300, 302, 312, 315, 318, 320, 326, 329, 333, 334, 338, 339, 340, 349, 352, 358, 372, 382, 392, 430, 431, 457, 460, 464, 464, 483, 491, 499, 500, 509, 519, 519, 529, 537, 545, 545, 545, 558, 563, 574, 576, 588, 606], "highest_longitudinal_frequency_at_gamma_cm-1": 631, "frequencies_at_zone_boundary_cm-1": {"q = (1/2, 0, 0)": [35, 35, 43, 43, 60, 60, 69, 69, 74, 74, 87, 87, 88, 88, 92, 92, 110, 110, 114, 114, 120, 120, 131, 131, 140, 140, 146, 146, 148, 148, 158, 158, 159, 159, 174, 174, 175, 175, 187, 187, 193, 193, 204, 204, 207, 207, 211, 211, 223, 223, 224, 224, 230, 230, 236, 236, 238, 238, 247, 247, 248, 248, 250, 250, 259, 259, 267, 267, 267, 267, 277, 277, 281, 281, 288, 288, 291, 291, 311, 311, 313, 313, 315, 315, 328, 328, 340, 340, 347, 347, 355, 355, 376, 376, 385, 385, 430, 430, 458, 458, 462, 462, 481, 481, 495, 495, 513, 513, 528, 528, 548, 548, 554, 554, 568, 568, 594, 594, 613, 613], "q = (0, 1/2, 0)": [38, 38, 53, 53, 65, 65, 72, 72, 87, 87, 92, 92, 96, 96, 110, 110, 121, 121, 122, 122, 125, 125, 131, 131, 132, 132, 141, 141, 146, 146, 151, 151, 155, 155, 164, 164, 186, 186, 188, 188, 191, 191, 194, 194, 202, 202, 203, 203, 208, 208, 215, 215, 227, 227, 232, 232, 241, 241, 248, 248, 249, 249, 255, 255, 257, 257, 262, 262, 271, 271, 281, 281, 288, 288, 293, 293, 298, 298, 304, 304, 320, 320, 330, 330, 330, 330, 333, 333, 338, 338, 359, 359, 366, 366, 373, 373, 450, 450, 454, 454, 466, 466, 472, 472, 521, 521, 527, 527, 533, 533, 548, 548, 557, 557, 570, 570, 578, 578, 580, 580], "q = (0, 0, 1/2)": [43, 43, 44, 44, 64, 64, 67, 67, 73, 73, 78, 78, 90, 90, 96, 96, 104, 104, 113, 113, 122, 122, 129, 129, 136, 136, 139, 139, 146, 146, 154, 154, 154, 154, 162, 162, 180, 180, 184, 184, 195, 195, 195, 195, 206, 206, 208, 208, 213, 213, 216, 216, 229, 229, 233, 233, 240, 240, 240, 240, 251, 251, 263, 263, 265, 265, 270, 270, 271, 271, 280, 280, 287, 287, 290, 290, 306, 306, 311, 311, 315, 315, 325, 325, 333, 333, 337, 337, 346, 346, 350, 350, 368, 368, 394, 394, 441, 441, 442, 442, 464, 464, 484, 484, 508, 508, 521, 521, 532, 532, 543, 543, 546, 546, 566, 566, 582, 582, 608, 608], "q = (1/2, 0, 1/2)": [48, 48, 56, 56, 58, 58, 62, 62, 81, 81, 83, 83, 86, 86, 86, 86, 104, 104, 115, 115, 135, 135, 135, 135, 138, 138, 146, 146, 148, 148, 150, 150, 174, 174, 181, 181, 182, 182, 186, 186, 189, 189, 189, 189, 191, 191, 212, 212, 217, 217, 221, 221, 227, 227, 238, 238, 242, 242, 247, 247, 250, 250, 253, 253, 263, 263, 263, 263, 273, 273, 273, 273, 285, 285, 286, 286, 293, 293, 308, 308, 316, 316, 320, 320, 332, 332, 335, 335, 346, 346, 362, 362, 367, 367, 386, 386, 441, 441, 442, 442, 461, 461, 479, 479, 511, 511, 518, 518, 527, 527, 540, 540, 559, 559, 560, 560, 602, 602, 606, 606], "q = (1/2, 1/2, 1/2)": [54, 54, 54, 54, 80, 80, 80, 80, 86, 86, 86, 86, 106, 106, 106, 106, 117, 117, 117, 117, 131, 131, 131, 131, 146, 146, 146, 146, 152, 152, 152, 152, 170, 170, 170, 170, 181, 181, 181, 181, 182, 182, 182, 182, 204, 204, 204, 204, 219, 219, 219, 219, 229, 229, 229, 229, 239, 239, 239, 239, 254, 254, 254, 254, 263, 263, 263, 263, 270, 270, 270, 270, 287, 287, 287, 287, 299, 299, 299, 299, 323, 323, 323, 323, 337, 337, 337, 337, 346, 346, 346, 346, 372, 372, 372, 372, 452, 452, 452, 452, 479, 479, 479, 479, 506, 506, 506, 506, 532, 532, 532, 532, 560, 560, 560, 560, 602, 602, 602, 602], "q = (0, 1/2, 1/2)": [54, 54, 57, 57, 65, 65, 79, 79, 89, 89, 92, 92, 96, 96, 99, 99, 118, 118, 119, 119, 129, 129, 132, 132, 141, 141, 145, 145, 147, 147, 149, 149, 153, 153, 162, 162, 172, 172, 179, 179, 191, 191, 196, 196, 202, 202, 206, 206, 210, 210, 220, 220, 221, 221, 236, 236, 240, 240, 242, 242, 247, 247, 254, 254, 257, 257, 268, 268, 276, 276, 285, 285, 288, 288, 294, 294, 298, 298, 305, 305, 322, 322, 331, 331, 335, 335, 336, 336, 341, 341, 348, 348, 365, 365, 377, 377, 454, 454, 461, 461, 473, 473, 473, 473, 505, 505, 508, 508, 538, 538, 545, 545, 569, 569, 571, 571, 576, 576, 583, 583], "q = (1/2, 1/2, 0)": [56, 56, 56, 56, 74, 74, 74, 74, 81, 81, 81, 81, 110, 110, 110, 110, 125, 125, 125, 125, 132, 132, 132, 132, 141, 141, 141, 141, 148, 148, 148, 148, 164, 164, 164, 164, 178, 178, 178, 178, 192, 192, 192, 192, 203, 203, 203, 203, 221, 221, 221, 221, 232, 232, 232, 232, 241, 241, 241, 241, 251, 251, 251, 251, 261, 261, 261, 261, 274, 274, 274, 274, 287, 287, 287, 287, 299, 299, 299, 299, 317, 317, 317, 317, 335, 335, 335, 335, 350, 350, 350, 350, 372, 372, 372, 372, 450, 450, 450, 450, 468, 468, 468, 468, 518, 518, 518, 518, 539, 539, 539, 539, 556, 556, 556, 556, 599, 599, 599, 599]}, "dispersion_cm-1": {"(ζ, 0, 0)": {"ζ = 0": [0, 0, 0, 52, 58, 60, 67, 68, 69, 72, 75, 85, 91, 91, 95, 102, 105, "…", 574, 576, 588, 598, 631], "ζ = 1/4*": [18, 24, 46, 48, 55, 65, 68, 68, 73, 75, 76, 84, 89, 92, 93, "…", 575, 583, 597, 597, 626], "ζ = 1/2": [35, 35, 43, 43, 60, 60, 69, 69, 74, 74, 87, 87, 88, 88, 92, 92, 110, 110, 114, 114, 120, 120, 131, 131, 140, 140, 146, 146, 148, 148, "…", 548, 548, 554, 554, 568, 568, 594, 594, 613, 613]}, "(0, ζ, 0)": {"ζ = 0": [0, 0, 0, 52, 58, 60, 67, 68, 69, 72, 75, 85, 91, 91, 95, 102, 102, "…", 574, 576, 586, 588, 606], "ζ = 1/4*": [20, 30, 51, 62, 62, 68, 69, 71, 72, 81, 87, 90, 93, 99, 99, "…", 575, 576, 583, 585, 595], "ζ = 1/2": [38, 38, 53, 53, 65, 65, 72, 72, 87, 87, 92, 92, 96, 96, 109, 109, 121, 121, 122, 122, 125, 125, 131, 131, 132, 132, 141, 141, 146, 146, "…", 548, 548, 557, 557, 570, 570, 578, 578, 580, 580]}, "(0, 0, ζ)": {"ζ = 0": [0, 0, 0, 52, 58, 60, 68, 68, 69, 72, 75, 85, 91, 95, 102, 102, 103, "…", 571, 576, 588, 605, 606], "ζ = 1/4*": [23, 23, 52, 56, 57, 61, 63, 69, 70, 71, 76, 80, 83, 91, 100, "…", 569, 578, 586, 606, 607], "ζ = 1/2": [43, 43, 44, 44, 64, 64, 67, 67, 73, 73, 78, 78, 90, 90, 96, 96, 104, 104, 113, 113, 122, 122, 129, 129, 136, 136, 139, 139, 146, 146, "…", 543, 543, 546, 546, 566, 566, 582, 582, 608, 608]}}, "density_of_states": {"bin_width_cm-1": 40, "percent_of_modes": [0, 7, 9, 11, 9, 11, 11, 9, 8, 3, 1, 6, 3, 6, 4, 1]}, "mean_frequency_cm-1": 272, "mean_frequency_by_element_cm-1": {"Sr": 141, "Ca": 227, "Cr": 348, "F": 286}, "debye_temperature_of_the_mean_frequency_K": 521, "widest_gap_cm-1": 36, "branch_groups": [{"branches": 96, "range_cm-1": [0, 394], "kinetic_energy_percent": {"F": 68, "Sr": 12, "Ca": 12}}, {"branches": 24, "range_cm-1": [430, 631], "kinetic_energy_percent": {"F": 78, "Cr": 22}}], "zero_point_energy_meV_per_atom": 50.5, "vibrational_free_energy_meV_per_atom": {"50 K": 50, "100 K": 48, "200 K": 35, "298 K": 14, "600 K": -91, "1000 K": -287}, "vibrational_entropy_J_per_K_mol_atoms": {"50 K": 2.0, "100 K": 6.9, "200 K": 16.9, "298 K": 24.7, "600 K": 40.6, "1000 K": 53.0}, "isochoric_heat_capacity_J_per_K_mol_atoms": {"50 K": 4.1, "100 K": 10.5, "200 K": 18.0, "298 K": 21.1, "600 K": 23.9, "1000 K": 24.5}, "isochoric_specific_heat_at_298_K_J_per_g_K": 0.676, "mean_on_site_force_constant_N_per_m": {"Sr": 129, "Ca": 141, "Cr": 477, "F": 116}, "rms_displacement_along_one_axis_at_298_K_Å": {"Sr": 0.097, "Ca": 0.091, "Cr": 0.081, "F": 0.128}, "rms_displacement_along_one_axis_at_0_K_Å": {"Sr": 0.042, "Ca": 0.048, "Cr": 0.039, "F": 0.067}, "rms_displacement_by_axis_at_298_K_Å": {"Sr": {"a": 0.114, "b": 0.085, "c": 0.091}, "Ca": {"a": 0.094, "b": 0.094, "c": 0.083}, "Cr": {"a": 0.087, "b": 0.081, "c": 0.076}, "F": {"a": 0.137, "b": 0.125, "c": 0.121}}}, "structure": {"cell": {"a": 7.936, "b": 7.298, "c": 9.847}, "sites": [["Sr", "4c", 0.1967, 0.25, 0.1087], ["Ca", "4c", 0.3791, 0.25, 0.7562], ["Cr", "4c", 0.1833, 0.25, 0.4445], ["F", "4c", 0.1237, 0.25, 0.8606], ["F", "4c", 0.3927, 0.25, 0.3554], ["F", "4c", 0.4625, 0.25, 0.9769], ["F", "8d", 0.1152, 0.065, 0.3172], ["F", "8d", 0.2396, 0.5769, 0.0775]], "relaxed_in": "r²SCAN+U (U = 1 eV on Cr)", "starting_structure": "a calculated one from the Materials Project"}, "ground_state": {"method": "r²SCAN+U", "program": "dft", "energy_above_hull_meV_per_atom": 1, "magnetic_order": "ferromagnetic", "kind_of_order_is_decided_in_this_method": false}, "notes_on_the_results": {"notes": ["The zone's boundary is listed only where a wave doubles the cell. The softest mode there has 41% of its kinetic energy on F, 29% on Sr, 17% on Cr and 13% on Ca, and moves the atoms mostly along b. F moves furthest.", "The forces are those of its calculated ferromagnetic order at 0 K.", "The remaining notes are on the crystal's structure and ground state.", "The magnetic order is undecided, since the lowest states are too close to rank with confidence."]}, "run_times": {"this_property": ["r²SCAN+U single point, 152 runs (spin-polarised): from 33 s (40 atoms, 32 k-points) to 2.3 min (80 atoms, 16 k-points) on 16 vCPUs (AMD EPYC), summing to 3.5 h.", "PBEsol+U single point (40 atoms, 24 k-points, spin-polarised): 48 s on 4 vCPUs (AMD EPYC).", "PBEsol+U single point (40 atoms, 72 k-points, spin-polarised): 26 s on 16 vCPUs (AMD EPYC).", "PBEsol+U relaxation (40 atoms, 24 k-points, spin-polarised, 5 steps): 21 s on 16 vCPUs (AMD EPYC).", "PBEsol+U single point with band energies, 2 runs (40 atoms, 72 k-points, spin-polarised): 46 s (bands at 32 k-points) and 58 s (bands at 45 k-points) on 16 vCPUs (AMD EPYC).", "PBEsol+U DFPT permittivity and Born charges with their ground state (40 atoms, 24 k-points, further k-points of its own for the field's response, spin-polarised): 84 s on 16 vCPUs (AMD EPYC).", "phonopy, phonon spectrum and thermal properties from given force constants (40 atoms): 7 s on 4 vCPUs (AMD EPYC).", "phonopy, phonon density of states from given force constants (40 atoms): 3 s on 4 vCPUs (AMD EPYC).", "phonopy, phonon dispersion from given force constants (40 atoms): 2 s on 4 vCPUs (AMD EPYC).", "Together these used 58 vCPU-hours."]}}